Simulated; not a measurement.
{"formula": "Li8USe6", "space_group": "R-3", "property": "band gap", "method": {"name": "HSE06, without phonons or spin–orbit coupling", "program": "dft", "known_error": "We have no test on such magnets, and in our tests on four magnetic dioxides of actinides HSE06 missed the measured gap by 0.3 eV on average."}, "notes": ["Whether the gap is direct is judged in the zone of the magnetic cell, which is twice as large as the crystal's primitive cell and folds its bands.", "Spin–orbit coupling, which is left out, splits a partly filled f shell, and may change this gap markedly.", "The remaining notes are on the crystal's structure and ground state.", "A partly filled 5f shell has several states in r²SCAN, and a calculation can end in one that is up to 0.1 eV per atom above the lowest, with another gap and another ranking of the magnetic orders.", "The ground state's moments on uranium are the spins alone, without the orbital moments that spin–orbit coupling brings. The real moments on uranium, and their order, may be quite different, or they may vanish.", "r²SCAN puts the filled 5f levels of uranium too high and the empty ones too low, so the real gap may be much wider than r²SCAN's.", "r²SCAN can choose the wrong magnetic order, or give one to a crystal that really has none."], "caution": "The crystal's structure or ground state is in some doubt; see the notes after the results.", "structure": {"cell": {"a": 7.186, "c": 20.177}, "sites": [["Li", "6c", 0, 0, 0.3364], ["Li", "18f", 0.0071, 0.3486, 0.8769], ["U", "3a", 0, 0, 0], ["Se", "18f", 0.0047, 0.3271, 0.0809]], "relaxed_in": "r²SCAN", "starting_structure": "a calculated one from the Alexandria database"}, "values": {"band_gap_eV": 2.71, "gap_type": "indirect", "least_direct_gap_eV": 2.84, "band_gap_with_spin_orbit_eV": null}, "ground_state": {"method": "r²SCAN", "program": "dft", "energy_above_hull_meV_per_atom": 9, "band_gap_eV": 0.99, "band_gap_with_spin_orbit_eV": 0.88, "magnetic_order": "antiferromagnetic", "kind_of_order_is_decided_in_this_method": false}, "notes_on_the_results": {"notes": ["HSE06 with spin–orbit coupling isn't set up here for magnets. The change that the coupling makes in r²SCAN would leave a gap of 2.60 eV, but what it does to this partly filled shell there needn't hold in HSE06.", "The remaining notes are on the crystal's structure and ground state.", "The magnetic order is undecided, since the states that were compared may fill their orbitals differently.", "In its magnetic order, a distortion strains the crystal by up to 0.2%, which is averaged out in the structure that is given.", "The ground state's band edges weren't searched for again with spin–orbit coupling, so its gap with that may be too wide."]}, "run_times": {"this_property": ["HSE06 single point with band energies, 2 runs (30 atoms, 12 k-points, bands at 7 k-points, spin-polarised): 12 to 14 min each on 32 vCPUs (Intel Xeon).", "PBEsol+U single point, 2 runs (30 atoms, 6 k-points, spin-polarised): 30 s to 2.1 min each on 4 vCPUs (Intel Xeon).", "PBEsol+U search for the lowest filling of the orbitals (30 atoms, 6 k-points, spin-polarised, light settings): 3.9 min on 4 vCPUs (Intel Xeon).", "Together these used 15 vCPU-hours."]}}